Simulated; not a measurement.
{"formula": "Na2Tl", "space_group": "C222_1", "property": "Bader charges", "method": {"name": "r²SCAN, with Bader's analysis of the density", "program": "our DFT code", "known_error": "In our tests on over 100 crystals, our DFT code's and VASP's mean charges of an element differed by 0.01 e in the median, and by about 0.3 e at most, in perchlorates, where our DFT code's match a calculation with all the electrons."}, "notes": ["Sites are numbered by element in the order of the structure's list, and are given only where an element's atoms differ by 0.05 e or more.", "A Bader charge is not an oxidation state: in a salt it's usually smaller, and in an alloy it also counts how the atoms share the space.", "Our own script averages the atoms' charges, and gives any maximum of the density on a bond between two like atoms of a non-metal or metalloid to those atoms.", "Electrons between the atoms, as in an electride, count as an atom's unless the density has a maximum there.", "The values leave out spin–orbit coupling."], "values": {"mean_charges_e": {"Na": 0.71, "Tl": -1.43}, "charges_of_unlike_sites_e": {"Tl1": -1.45, "Tl2": -1.4}, "mean_basin_volumes_Å3": {"Na": 13.7, "Tl": 61.8}}, "structure": {"cell": {"a": 8.842, "b": 13.895, "c": 11.608}, "sites": [["Na", "4a", 0.0933, 0, 0], ["Na", "4b", 0, 0.5689, 0.25], ["Na", "8c", 0.0876, 0.3654, 0.4174], ["Na", "8c", 0.1995, 0.2038, 0.1707], ["Na", "8c", 0.2196, 0.1225, 0.4585], ["Tl", "8c", 0.0492, 0.2161, 0.8833], ["Tl", "8c", 0.1784, 0.0483, 0.7233]], "relaxed_in": "r²SCAN", "starting_structure": "a measured one from the Crystallography Open Database"}, "ground_state": {"method": "r²SCAN", "program": "our DFT code", "energy_above_hull_meV_per_atom": 0, "magnetic_order": "none"}, "run_times": {"this_property": ["Our DFT code, r²SCAN single point with Bader charges (24 atoms, 144 k-points): 34 s on 16 vCPUs (AMD EPYC)."]}}